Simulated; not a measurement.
{"material": "amorphous SiO₂/largely crystalline HfO₂ with an oxide layer of 50% Ca and 50% Mg, at 10.9×10¹⁴ cations/cm²", "family": "thinner and thicker dipole layers between amorphous silica and largely crystalline hafnia", "design": {"dopant": "Ca", "codopant": "Mg", "share": 50, "cations": 12}, "added_cations_1e14_per_cm2": {"Ca": 5.44, "Mg": 5.44}, "method": "Learned potentials made this structure. NEP89 quenched the two films, and PET-MAD relaxed them, and then, with every mass set to 25 u, melted the middle of the stack at 5000 K, held it at 3200 K for 4.5 ps, cooled it to 1400 K in 9 ps and then to 100 K, and relaxed it. r²SCAN at 500 eV (PAW, Γ point, dipole correction) then relaxed it for up to 12 steps, towards 0.12 eV/Å. Atoms tagged 0 stayed where the potentials put them, and those tagged 2 moved as one body. The undoped stacks' and crystalline oxides' values were calculated beforehand in the DFT code, with the same PAW files. A threshold shift is the vacuum step of a blank, which is the same stack with a layer of HfO₂, less this stack's. The blank's layer has as many cations as this one. What HSE06 adds to the blank is taken from a blank with eight. No cell was tested for whether bonds still join the silica to the hafnia.", "check_against_measurements": "At this dose the method failed its check. With La, Al and Y, mean shifts from the blank were 0.37 V off, where predicting no shift gives 0.29, though the three came out in the measured order. From the stack with no layer, which wasn't the check's zero, they were 0.20 V off. The measured values were interpolated or scaled from other doses, and the other elements and quantities are unchecked at this one. No measured shift was compared for Ca. Measured with Mg alone, in other stacks: −0.2 V (Ritzenthaler et al., ICICDT 2015) and −0.5 V (Sato et al., VLSI Symposium 2008), both at unknown doses.", "limits": "There is no silicon channel, gate metal or fixed charge, and the layer was put at the interface by hand. The potentials have no explicit long-range electrostatics. PET-MAD's energies favour large dipoles more than r²SCAN's do, so it probably exaggerates differences between layers. The slab's free faces can set its gap. The melt's height is fixed by an assumed volume for each oxide, which the added thickness mostly repeats.", "note": "This is one small glass. Its step scatters from glass to glass by 0.6 to 1.2 V, depending on the layer, so only the mean of many is a prediction. A state's shares are as the DFT code divides it among the atoms, and another division would give other shares.", "zero_of_the_shifts": "The blank only adds HfO₂ to HfO₂, which should shift nothing, yet its vacuum step lies 0.41 ± 0.05 V from that of the stack with no layer, for an unknown cause. So the zero of these shifts is unsure by about that much, and those from the blank were mostly more negative than the measured ones.", "threshold_shift_of_all_cells_V": {"mean": -1.0, "standard_error": 0.08, "cells": 127, "mean_from_the_stack_with_no_layer": -0.579}, "r2SCAN": {"vacuum_step_hafnia_less_silica_eV": -0.203, "slab_gap_eV": 3.687, "highest_filled_state_shares": {"Si": 0.0, "O": 0.92, "Hf": 0.0, "Ca": 0.04, "Mg": 0.04}, "lowest_empty_state_shares": {"Si": 0.2, "O": 0.67, "Hf": 0.02, "Ca": 0.04, "Mg": 0.07}, "threshold_shift_V": -1.873, "largest_force_left_eV_per_angstrom": 0.83, "dopants": {"Ca": {"effective_coordination_number": 4.97, "oxygen_bond_angstrom": 2.368, "share_of_its_oxygens_on_Si": 0.43, "share_of_its_oxygens_on_Hf": 0.52}, "Mg": {"effective_coordination_number": 4.04, "oxygen_bond_angstrom": 1.991, "share_of_its_oxygens_on_Si": 0.65, "share_of_its_oxygens_on_Hf": 0.3}}, "Si_O_Si_bridges": 40, "oxygens_on_one_Si": 15, "O_O_bonds": 0}, "structure_from_the_learned_potentials": {"cell_angstrom": [10.5, 10.5, 29.0], "elements": "Si Si Si O O Si O Si O O O O O Si O Si O Si O O O Si O O Si O O O O O Si Si Si O Si Si O Si O O O O Si O Si O O O O O Si Si O O O Si Si O O O Si O O Si O O O O O O O O Hf O O O Hf O O O O O O O O O O O Hf Hf O O O O Hf O Hf Hf Hf Hf Hf O O O O Hf O Hf O Hf Hf O O O O Hf O O Hf O Hf Hf Hf O O Hf Hf O Hf Hf O O O O Hf O O O O O O O O O O Ca Mg O O O Ca Mg Ca Mg O Mg Mg O Ca O O Ca O O Mg O O Ca", "tags": "100000100111101010100010000011111100110000011010001111111110111101101000122212212212222111111221112121211212122211211122211221112212212111221221111111111111111111111111", "positions_angstrom": [[3.407, 5.038, 11.328], [4.351, 6.326, 8.782], [2.448, 8.462, 7.934], [2.838, 4.144, 6.093], [7.627, 9.33, 5.236], [5.653, 1.527, 7.683], [5.095, 0.823, 8.983], [7.677, 0.293, 5.93], [6.146, 0.677, 6.364], [8.941, 2.198, 12.218], [7.448, 7.833, 12.994], [4.145, 6.222, 10.414], [2.993, 5.595, 12.759], [7.079, 5.138, 6.036], [7.114, 0.163, 12.016], [1.261, 4.443, 6.343], [0.238, 3.125, 10.341], [0.442, 7.311, 6.284], [4.695, 9.731, 10.859], [1.574, 8.473, 6.55], [0.241, 3.421, 5.542], [9.214, 2.897, 5.858], [9.966, 7.661, 13.305], [8.537, 1.519, 5.199], [8.112, 7.9, 5.866], [5.745, 7.101, 8.624], [7.882, 7.853, 7.487], [10.353, 6.924, 7.735], [9.58, 8.295, 10.208], [8.363, 3.934, 10.329], [0.027, 7.475, 9.279], [8.224, 0.948, 13.07], [8.765, 5.438, 10.716], [10.317, 5.748, 9.98], [7.291, 6.694, 8.476], [4.309, 4.074, 6.772], [5.274, 9.369, 13.384], [6.12, 8.056, 13.993], [3.362, 9.729, 8.281], [4.557, 2.524, 7.084], [8.149, 4.062, 5.474], [8.451, 0.153, 7.348], [8.473, 1.536, 8.216], [9.379, 10.33, 13.201], [3.843, 0.056, 9.641], [7.405, 5.312, 7.628], [1.49, 8.159, 9.255], [3.285, 7.091, 7.848], [7.002, 2.208, 8.286], [9.685, 7.836, 5.431], [5.487, 10.426, 12.119], [8.666, 6.754, 13.503], [7.801, 6.459, 9.968], [2.199, 4.744, 10.273], [4.608, 3.347, 14.117], [3.935, 2.671, 12.842], [10.376, 10.316, 16.489], [8.973, 1.334, 9.737], [9.852, 8.781, 16.314], [4.376, 4.826, 8.206], [9.229, 2.605, 10.701], [4.201, 3.637, 11.525], [7.508, 1.538, 14.37], [0.857, 4.402, 9.563], [0.984, 4.418, 7.963], [2.635, 0.854, 10.228], [0.223, 10.256, 18.124], [9.368, 2.627, 7.456], [4.748, 1.271, 12.532], [7.318, 6.586, 5.301], [1.026, 5.926, 5.706], [5.529, 4.662, 5.846], [1.492, 10.028, 19.72], [3.864, 6.499, 21.978], [6.351, 1.253, 23.737], [3.864, 9.998, 21.98], [6.605, 3.101, 19.601], [6.394, 6.499, 21.78], [1.147, 6.495, 21.802], [5.274, 4.789, 20.07], [6.35, 4.75, 23.735], [3.552, 1.245, 23.798], [5.25, 1.228, 20.027], [8.791, 8.247, 23.801], [1.106, 4.746, 23.758], [6.351, 8.255, 23.73], [9.121, 2.992, 21.986], [6.039, 4.677, 15.944], [6.703, 9.98, 19.707], [4.027, 8.268, 18.566], [5.26, 8.218, 20.159], [0.067, 4.772, 20.077], [2.774, 6.708, 18.042], [6.393, 10.006, 21.776], [2.403, 6.496, 23.381], [7.718, 1.334, 19.922], [1.439, 6.509, 19.686], [9.422, 4.72, 18.269], [10.238, 1.244, 22.281], [9.204, 1.369, 18.561], [7.644, 9.997, 23.365], [2.57, 8.264, 20.021], [1.148, 9.997, 21.8], [5.24, 3.082, 18.076], [2.577, 4.748, 19.616], [2.403, 2.994, 23.381], [7.776, 8.157, 19.852], [10.236, 4.744, 22.283], [5.324, 6.574, 18.03], [7.644, 6.497, 23.368], [2.403, 9.996, 23.382], [9.12, 9.995, 21.984], [0.0, 8.311, 20.04], [10.093, 4.51, 16.347], [6.396, 2.995, 21.778], [1.52, 2.951, 19.699], [9.256, 1.006, 16.488], [8.059, 3.038, 17.983], [7.644, 2.993, 23.367], [3.551, 8.246, 23.797], [4.982, 4.748, 22.262], [3.932, 4.824, 18.053], [6.655, 6.429, 19.633], [1.148, 2.99, 21.799], [3.866, 2.997, 21.982], [9.238, 8.192, 18.372], [4.071, 1.18, 18.304], [0.108, 6.555, 18.159], [4.981, 8.25, 22.259], [4.984, 1.248, 22.261], [2.746, 2.777, 17.964], [1.107, 8.248, 23.758], [8.79, 4.743, 23.799], [8.068, 6.52, 17.885], [10.237, 8.246, 22.283], [4.63, 1.103, 16.3], [0.019, 1.21, 20.188], [2.214, 8.093, 14.949], [1.108, 1.248, 23.758], [8.794, 1.243, 23.8], [7.827, 4.776, 19.768], [9.121, 6.496, 21.989], [3.55, 4.748, 23.796], [2.585, 1.212, 19.931], [2.903, 9.931, 18.094], [1.306, 2.962, 16.178], [5.082, 2.976, 15.946], [6.561, 8.37, 15.509], [2.0, 9.758, 12.905], [8.213, 6.035, 14.827], [8.091, 3.762, 15.317], [8.944, 8.913, 11.933], [1.32, 6.509, 16.123], [0.576, 9.13, 14.089], [8.77, 5.611, 12.29], [4.303, 5.216, 14.542], [6.792, 6.456, 16.287], [0.127, 2.897, 18.268], [3.136, 10.226, 14.948], [1.062, 0.296, 15.54], [5.452, 9.842, 18.141], [3.145, 7.838, 12.865], [8.139, 9.999, 18.216], [3.125, 4.753, 16.198], [1.883, 0.854, 11.951], [5.097, 6.856, 13.919], [2.404, 2.28, 13.132], [6.902, 0.017, 16.189]]}, "structure_after_r2SCAN": {"cell_angstrom": [10.5, 10.5, 29.0], "elements": "Si Si Si O O Si O Si O O O O O Si O Si O Si O O O Si O O Si O O O O O Si Si Si O Si Si O Si O O O O Si O Si O O O O O Si Si O O O Si Si O O O Si O O Si O O O O O O O O Hf O O O Hf O O O O O O O O O O O Hf Hf O O O O Hf O Hf Hf Hf Hf Hf O O O O Hf O Hf O Hf Hf O O O O Hf O O Hf O Hf Hf Hf O O Hf Hf O Hf Hf O O O O Hf O O O O O O O O O O Ca Mg O O O Ca Mg Ca Mg O Mg Mg O Ca O O Ca O O Mg O O Ca", "tags": "100000100111101010100010000011111100110000011010001111111110111101101000122212212212222111111221112121211212122211211122211221112212212111221221111111111111111111111111", "positions_angstrom": [[3.485, 4.982, 11.272], [4.351, 6.326, 8.782], [2.448, 8.462, 7.934], [2.838, 4.144, 6.093], [7.627, 9.33, 5.236], [5.653, 1.527, 7.683], [5.089, 0.833, 8.976], [7.677, 0.293, 5.93], [6.146, 0.677, 6.364], [9.083, 2.283, 12.187], [7.876, 7.811, 12.857], [4.19, 6.223, 10.408], [3.228, 5.505, 12.741], [7.079, 5.138, 6.036], [7.01, 0.584, 11.943], [1.261, 4.443, 6.343], [0.305, 3.134, 10.295], [0.442, 7.311, 6.284], [4.761, 9.703, 10.788], [1.574, 8.473, 6.55], [0.241, 3.421, 5.542], [9.214, 2.897, 5.858], [10.372, 7.524, 13.155], [8.537, 1.519, 5.199], [8.112, 7.9, 5.866], [5.745, 7.101, 8.624], [7.882, 7.853, 7.487], [10.353, 6.924, 7.735], [9.614, 8.296, 10.18], [8.407, 3.905, 10.22], [0.057, 7.455, 9.272], [8.213, 1.117, 13.0], [8.81, 5.401, 10.63], [10.348, 5.753, 9.92], [7.291, 6.694, 8.476], [4.309, 4.074, 6.772], [5.578, 9.291, 13.212], [6.481, 7.969, 13.751], [3.362, 9.729, 8.281], [4.557, 2.524, 7.084], [8.149, 4.062, 5.474], [8.451, 0.153, 7.348], [8.473, 1.536, 8.216], [9.194, 10.377, 13.26], [3.844, 0.055, 9.632], [7.405, 5.312, 7.628], [1.517, 8.134, 9.25], [3.285, 7.091, 7.848], [7.002, 2.208, 8.286], [9.685, 7.836, 5.431], [5.521, 10.447, 12.038], [9.031, 6.67, 13.358], [7.825, 6.445, 9.954], [2.208, 4.835, 10.277], [5.021, 3.309, 13.787], [4.046, 2.678, 12.724], [11.135, 10.343, 16.107], [9.02, 1.325, 9.718], [10.607, 8.817, 15.861], [4.376, 4.826, 8.206], [9.308, 2.614, 10.646], [4.229, 3.536, 11.314], [7.658, 1.815, 14.364], [0.898, 4.42, 9.55], [0.984, 4.418, 7.963], [2.674, 0.862, 10.269], [1.007, 10.22, 17.732], [9.368, 2.627, 7.456], [4.51, 1.102, 12.517], [7.318, 6.586, 5.301], [1.026, 5.926, 5.706], [5.529, 4.662, 5.846], [2.34, 9.965, 19.329], [4.799, 6.455, 21.619], [7.286, 1.209, 23.378], [4.799, 9.955, 21.621], [7.457, 3.056, 19.267], [7.328, 6.456, 21.422], [2.081, 6.451, 21.443], [6.215, 4.718, 19.742], [7.285, 4.707, 23.376], [4.487, 1.201, 23.439], [6.145, 1.163, 19.702], [9.726, 8.203, 23.442], [2.041, 4.702, 23.399], [7.286, 8.212, 23.372], [10.055, 2.948, 21.627], [6.324, 4.649, 15.766], [7.562, 9.944, 19.364], [4.885, 8.181, 18.226], [6.166, 8.184, 19.806], [0.988, 4.718, 19.74], [3.642, 6.635, 17.653], [7.328, 9.962, 21.418], [3.338, 6.452, 23.022], [8.614, 1.3, 19.562], [2.382, 6.411, 19.322], [10.282, 4.708, 17.998], [11.173, 1.2, 21.922], [10.07, 1.356, 18.225], [8.579, 9.953, 23.006], [3.456, 8.206, 19.668], [2.082, 9.953, 21.441], [6.134, 2.917, 17.734], [3.48, 4.674, 19.236], [3.337, 2.951, 23.022], [8.676, 8.117, 19.533], [11.17, 4.7, 21.924], [6.165, 6.524, 17.746], [8.579, 6.453, 23.009], [3.338, 9.952, 23.023], [10.055, 9.951, 21.625], [0.886, 8.322, 19.676], [10.847, 4.5, 16.031], [7.33, 2.951, 21.419], [2.426, 2.921, 19.312], [10.026, 1.043, 16.111], [8.894, 3.042, 17.621], [8.578, 2.95, 23.008], [4.486, 8.202, 23.438], [5.917, 4.705, 21.903], [4.768, 4.651, 17.424], [7.519, 6.37, 19.312], [2.083, 2.947, 21.44], [4.801, 2.954, 21.623], [10.071, 8.161, 18.088], [4.936, 1.141, 17.953], [0.937, 6.519, 17.869], [5.916, 8.206, 21.9], [5.918, 1.205, 21.902], [3.625, 2.727, 17.553], [2.042, 8.204, 23.399], [9.725, 4.7, 23.44], [8.879, 6.486, 17.557], [11.171, 8.203, 21.924], [5.37, 0.944, 15.941], [0.914, 1.146, 19.811], [2.896, 7.884, 14.722], [2.042, 1.204, 23.399], [9.728, 1.199, 23.441], [8.739, 4.73, 19.444], [10.056, 6.452, 21.63], [4.485, 4.704, 23.437], [3.466, 1.137, 19.513], [3.719, 9.816, 17.653], [2.1, 2.856, 15.695], [6.042, 2.65, 15.295], [6.867, 8.253, 15.285], [2.146, 9.449, 12.627], [8.65, 5.936, 14.701], [8.97, 3.675, 15.258], [9.464, 8.921, 11.991], [2.004, 6.272, 15.861], [1.203, 8.662, 14.087], [8.988, 5.505, 12.189], [4.739, 5.168, 14.306], [7.356, 6.396, 16.114], [0.979, 2.879, 17.916], [3.846, 9.883, 15.115], [1.874, 0.339, 15.244], [6.292, 9.81, 17.813], [3.585, 7.762, 12.538], [8.971, 9.95, 17.849], [3.604, 4.681, 15.847], [2.221, 0.741, 12.127], [5.56, 6.724, 13.508], [2.521, 2.445, 13.156], [7.642, -0.149, 15.916]]}, "run_times": ["melt and quench of 2 cells with the learned potential PET-MAD, 64 runs (168 atoms): 3,122 to 6,261 s each on 4 vCPUs (AMD EPYC, Intel Xeon).", "r²SCAN relaxation, 127 runs (168 atoms): 114 to 1,164 s each on 16 vCPUs (AMD EPYC, Intel Xeon).", "HSE06 single point, 4 runs (168 atoms): 612 to 856 s each on 16 vCPUs (AMD EPYC, Intel Xeon)."]}